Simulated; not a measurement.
{"formula": "Ag2Mo3O9(SeO3)", "space_group": "P2_1/c", "property": "relaxed structure and formation energy", "method": {"name": "r²SCAN", "program": "dft", "known_error": "On oxides and halides in our tests, it missed measured formation enthalpies by 0.07 eV per atom and volumes by 1% on average. Its competing phases and elements may have used any of our builds. Put on one zero, their energies agreed within 0.13 meV per atom in nine of ten, but about one magnetic run in fifty ended in another state."}, "notes": ["A learned potential took the relaxation's first steps, and DFT finished it. No distortion of lower symmetry was looked for, except any that an order of spins or orbitals brings, so the crystal may be unstable against one.", "The hull is built from a list of measured and predicted phases of these elements, in the same method. Most of those were relaxed by a learned potential and then loosely by DFT, which in a few left the potential's cell as it was.", "In our tests the cohesive energies of 22 transition metals missed by 0.4 eV per atom on average, and a compound carries its elements' errors in proportion.", "A label such as Ag1 counts that element's sites, in the structure's order.", "The formation energy is relative to fcc Ag, bcc Mo, trigonal Se and O₂ molecules.", "Our list of phases has no other structure of this formula, so none was compared.", "r²SCAN puts Cu's and Ag's filled d levels too high, so such a compound's gap is typically 0.8 to 1.5 eV too narrow, and can close."], "caution": "Some of these results are doubtful; see the notes after them.", "values": {"formation_energy_eV_per_atom": -1.562, "energy_above_hull_meV_per_atom": 5, "cohesive_energy_eV_per_atom": 4.85, "band_gap_eV": 1.73, "density_g_per_cm3": 5.11, "volume_Å3_per_atom": 13.99, "magnetic_order": "none", "dimensions_of_bonding": 3, "is_polar": false, "nearest_neighbours_Å": {"Mo–O": 1.69, "Se–O": 1.71, "Ag–O": 2.27}, "neighbours": {"Ag1": "6 O at 2.36 to 2.60 Å", "Ag2": "6 O at 2.27 to 2.52 Å [AgO₆ octahedron, uneven bonds, angles 63 to 111°]", "Mo1 and Mo3": "6 O (2 at 1.69 to 1.73, 2 at 1.93 to 1.96 and 2 at 2.23 to 2.40 Å, the nearest two 102 to 104° apart) [MoO₆ octahedron, uneven bonds, angles 71 to 108°]", "Mo2": "6 O (5 at 1.70 to 2.15 and 1 at 2.43 Å) [MoO₆ octahedron, uneven bonds, angles 72 to 106°]", "Se": "3 O (1 at 1.71, 1 at 1.72 and 1 at 1.73 Å) [SeO₃ trigonal pyramid]", "O1 and O2": "1 Se at 1.72 to 1.73 Å, 1 Mo at 2.23 to 2.31 Å and 2 Ag at 2.43 to 2.60 Å", "O3, O4 and O5": "3 Mo (2 at 1.92 to 1.98 and 1 at 2.35 to 2.43 Å, the nearest two 139 to 147° apart)", "O6 and O8": "1 Mo at 1.73 to 1.74 Å and 2 Ag at 2.39 to 2.58 Å", "O7": "1 Se at 1.71 Å, 1 Mo at 2.15 Å (Se–O–Mo 134°) and 1 Ag at 2.47 Å", "O9, O11 and O12": "1 Mo at 1.70 to 1.72 Å and 1 Ag at 2.27 to 2.36 Å (Mo–O–Ag 133 to 175°)", "O10": "1 Mo at 1.69 Å"}, "shortest_distances_of_other_pairs_Å": {"Mo–Mo": 3.48, "Ag–Mo": 3.55, "Ag–Ag": 3.62}, "lowest_mixture_of_other_formulas": [{"formula": "MoO3", "space_group": "P2_1/c", "share_of_atoms": 0.667, "formation_energy_eV_per_atom": -2.069, "structure_is_from": "the Materials Project"}, {"formula": "Ag2SeO3", "space_group": "P2_1/c", "share_of_atoms": 0.333, "formation_energy_eV_per_atom": -0.561, "structure_is_from": "the Materials Project"}], "energy_above_that_mixture_meV_per_atom": 5}, "structure": {"cell": {"a": 7.346, "b": 11.058, "c": 13.04, "beta": 108.07}, "sites": [["Ag", "4e", 0.2173, 0.1016, 0.3083], ["Ag", "4e", 0.2542, 0.0715, 0.8183], ["Mo", "4e", 0.2045, 0.2471, 0.0573], ["Mo", "4e", 0.2038, 0.582, 0.0717], ["Mo", "4e", 0.2126, 0.5826, 0.5598], ["Se", "4e", 0.1544, 0.693, 0.8088], ["O", "4e", 0.0728, 0.2316, 0.6891], ["O", "4e", 0.087, 0.5952, 0.7014], ["O", "4e", 0.1137, 0.0801, 0.0545], ["O", "4e", 0.1238, 0.7482, 0.5388], ["O", "4e", 0.1335, 0.0828, 0.533], ["O", "4e", 0.1288, 0.5828, 0.1858], ["O", "4e", 0.2177, 0.5873, 0.9095], ["O", "4e", 0.2688, 0.235, 0.9405], ["O", "4e", 0.2844, 0.575, 0.4466], ["O", "4e", 0.4158, 0.2447, 0.1567], ["O", "4e", 0.4268, 0.5815, 0.6599], ["O", "4e", 0.4457, 0.5836, 0.125]], "relaxed_in": "r²SCAN", "before_relaxation": {"source": "a calculated one from the Materials Project", "space_group": "P2_1/c", "cell": {"a": 7.502, "b": 11.268, "c": 13.352, "beta": 108.25}, "sites": [["Ag", "4e", 0.2154, 0.1011, 0.31], ["Ag", "4e", 0.2563, 0.0714, 0.8192], ["Mo", "4e", 0.2025, 0.2477, 0.0572], ["Mo", "4e", 0.2037, 0.5825, 0.0693], ["Mo", "4e", 0.2092, 0.5826, 0.5582], ["Se", "4e", 0.1493, 0.6925, 0.8079], ["O", "4e", 0.0788, 0.2307, 0.6915], ["O", "4e", 0.0871, 0.5954, 0.701], ["O", "4e", 0.1137, 0.0805, 0.0544], ["O", "4e", 0.123, 0.7484, 0.5364], ["O", "4e", 0.1336, 0.0826, 0.5332], ["O", "4e", 0.1373, 0.584, 0.1853], ["O", "4e", 0.2122, 0.5859, 0.9072], ["O", "4e", 0.2655, 0.2354, 0.9408], ["O", "4e", 0.2789, 0.5734, 0.4452], ["O", "4e", 0.4159, 0.2452, 0.1548], ["O", "4e", 0.4253, 0.5827, 0.6565], ["O", "4e", 0.4457, 0.5844, 0.1196]]}}, "notes_on_the_results": {"notes": ["Through its 6 O, Ag1 shares edges with 2 Ag and 1 Se, and corners with 6 Mo and 1 Se. Through its 6 O, Ag2 shares edges with 2 Ag and 1 Se, and corners with 6 Mo. Through its 6 O, each Mo shares edges with 2 Mo, and corners with 4 Ag, 2 Mo (Mo–O–Mo 139 to 147°) and 1 Se. Through its 3 O, Se shares edges with 2 Ag, and corners with 1 Ag and 3 Mo.", "The MoO₃ in the mixture lies 28 meV per atom below a measured form, which is in space group Pnma (COD 9014987).", "The relaxed crystal is itself among the listed phases, one from the Materials Project, and the Materials Project or the COD lists a sample in its space group.", "No moments survive from a start with parallel spins.", "Whether the band gap is direct is left open, since the calculated cell is nearly 6 copies of a smaller one, whose bands it folds together."]}, "run_times": {"relaxation_and_ground_state": ["The learned potential PET-MAD, first guess at the structure, which DFT may not use (72 atoms): 21 s on 4 vCPUs (AMD EPYC).", "r²SCAN single point, 2 runs (72 atoms): 29 s (12 k-points, spin-polarised) and 35 s (40 k-points) on 16 vCPUs (AMD EPYC).", "r²SCAN relaxation (72 atoms, 12 k-points, 8 steps): 38 s on 16 vCPUs (AMD EPYC).", "r²SCAN single point with band energies, 3 runs (72 atoms, 12 k-points): from 36 s (bands at 24 k-points) to 68 s (bands at 59 k-points) on 16 vCPUs (AMD EPYC), summing to 2.5 min.", "Together these used 68 vCPU-minutes."]}}